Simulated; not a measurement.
{"series": "Sharp joins with Zr-terminated Zr2Si(110)", "what_changes": "the other conductor, and with it the match of the lattices", "about": "These values are gathered from the members' own records, and the series may have further members that aren't given here. A pair of members is compared in the methods that have both. The methods disagree on it if two put it in opposite orders, each by more than any stated margin, and it's otherwise too close to tell if one is within that margin. Signs are counted likewise. A percentage is null where the mean size is within the margin. Agreement between methods doesn't show that they're right.", "quantities": [{"quantity": "the specific resistance at 300 K, in fΩ m²", "methods_and_checks": ["Landauer transmission at zero bias between perfect leads, by plane-wave DFT, with every method on one structure. The value is 1/G − (1/G₁ + 1/G₂)/2, where G₁ and G₂ are the ballistic conductances of the two leads alone. This method missed its lab check. On sharp joins of 27 pairs of elemental metals, the main method differed from the resistances measured in cold, mostly sputtered multilayers by a factor of 1.8 on average, with 16 too high, and several off by over threefold. A magnet counted by a quarter of the sum of its two spins' resistances. Without the 4 pairs that mix most in those samples the mean factor was 1.6. Where two pairs' measurements differ by over 75%, it ordered them rightly 83% of the time. Through a layer of h-BN it was many orders of magnitude under the one measurement, whose transferred sheet may not have been in clean contact. We found no usable measurement for a conducting liner, a residue or a compound's join."], "members": [{"member": "Cu(111)", "note": "13:3 cells of Cu:Zr2Si, with their closest rows 11° apart and strains of up to 1.4%. Other forms, in r²SCAN: 3.86 (0.02 J/m² higher).", "r²SCAN": 3.86, "PBEsol": 3.76, "LAK": 3.92}, {"member": "Mo(110)", "note": "10:3 cells of Mo:Zr2Si, with their closest rows 0° apart and strains of up to 1.5%. Other forms, in r²SCAN: 4.16 (0.02 J/m² higher).", "r²SCAN": 4.12, "PBEsol": 3.75, "LAK": 4.55}, {"member": "Ru(0001)", "note": "4:1 cells of Ru:Zr2Si, with their closest rows 27° apart and strains of up to 1.0%. The first layers of the lower Ru and the upper Zr2Si interlock, with mean heights under 0.5 Å apart, so that interface has one mixed layer.", "r²SCAN": 4.83, "PBEsol": 4.36, "LAK": 5.34}], "agreement": {"margin": 0.02, "all methods": {"on_each_member's_sign": {"agree": 3, "disagree": 0}, "on_each_pair's_order": {"agree": 2, "disagree": 0, "too_close_to_tell": 1}}, "PBEsol against r²SCAN": {"on_each_member's_sign": {"agree": 3, "disagree": 0}, "on_each_pair's_order": {"agree": 2, "disagree": 0, "too_close_to_tell": 1}, "mean_difference": -0.313, "mean_absolute_difference_as_percent_of_the_mean_size": 7.3, "mean_absolute_difference_in_changes_between_members_as_percent_of_their_mean_size": 38.1}, "LAK against r²SCAN": {"on_each_member's_sign": {"agree": 3, "disagree": 0}, "on_each_pair's_order": {"agree": 3, "disagree": 0}, "mean_difference": 0.333, "mean_absolute_difference_as_percent_of_the_mean_size": 7.8, "mean_absolute_difference_in_changes_between_members_as_percent_of_their_mean_size": 46.4}}}, {"quantity": "the work of adhesion (the least, where several interfaces were parted), in J/m²", "methods_and_checks": ["Plane-wave DFT, at 0 K, with the other methods as single points. Works of adhesion missed our lab check, on 12 similar pairs, nearly all with Cu. Clean cells at 0 K differed from the measurements, most of which were made hot, by 99% of their size on average (10 too high)."], "members": [{"member": "Cu(111)", "note": "13:3 cells of Cu:Zr2Si, with their closest rows 11° apart and strains of up to 1.4%.", "r²SCAN": 2.99, "PBEsol": 3.19, "RPBE": 2.36}, {"member": "Mo(110)", "note": "10:3 cells of Mo:Zr2Si, with their closest rows 0° apart and strains of up to 1.5%.", "r²SCAN": 4.12, "PBEsol": 4.36, "RPBE": 3.59}, {"member": "Ru(0001)", "note": "4:1 cells of Ru:Zr2Si, with their closest rows 27° apart and strains of up to 1.0%. The first layers of the lower Ru and the upper Zr2Si interlock, with mean heights under 0.5 Å apart, so that interface has one mixed layer.", "r²SCAN": 4.2, "PBEsol": 4.33, "RPBE": 3.55}], "agreement": {"margin": 0.05, "all methods": {"on_each_member's_sign": {"agree": 3, "disagree": 0}, "on_each_pair's_order": {"agree": 2, "disagree": 0, "too_close_to_tell": 1}}, "PBEsol against r²SCAN": {"on_each_member's_sign": {"agree": 3, "disagree": 0}, "on_each_pair's_order": {"agree": 2, "disagree": 0, "too_close_to_tell": 1}, "mean_difference": 0.19, "mean_absolute_difference_as_percent_of_the_mean_size": 5.0, "mean_absolute_difference_in_changes_between_members_as_percent_of_their_mean_size": 9.1}, "RPBE against r²SCAN": {"on_each_member's_sign": {"agree": 3, "disagree": 0}, "on_each_pair's_order": {"agree": 2, "disagree": 0, "too_close_to_tell": 1}, "mean_difference": -0.603, "mean_absolute_difference_as_percent_of_the_mean_size": 16.0, "mean_absolute_difference_in_changes_between_members_as_percent_of_their_mean_size": 9.9}}}]}